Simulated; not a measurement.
{"formula": "AgCuAl2S4", "space_group": "I-42m", "property": "phonon spectrum", "method": {"name": "harmonic phonons by finite displacements in r²SCAN", "program": "The DFT code for the forces and phonopy 4.13 for the interpolation, with our own scripts for the force constants and sums", "known_error": "In our tests of r²SCAN on insulators without moments, the highest optical frequency at Γ, without any longitudinal shift, was typically 1.3% from the measured one (91 crystals) and the entropy at 298 K 1.2% (62), with nine in ten within about 6 and 4%, but one soft polar mode was 30% too low."}, "notes": ["The force constants are from frozen waves at 4 distinct wavevectors, on a superlattice that is at least 10 Å across.", "The LO–TO splitting is from Born charges and ε∞ found by perturbation theory with r²SCAN.", "The optical frequencies at Γ are without the shift of the longitudinal modes.", "The sums over the modes are given whether or not the crystal survives to each temperature, and leave out anharmonicity and thermal expansion.", "An instability between the calculated wavevectors could be missed, as could a weak one to a uniform strain.", "The Debye temperature is that of a Debye spectrum with the same mean frequency, and can lie far from the usual one, which rests on the sound waves.", "The dispersion's lines are in the reciprocal axes of the conventional cell, and run from Γ up to the wave that doubles the primitive cell. A point with * is interpolated, which is least sure for the lowest branches, and can make a real mode imaginary. At ζ = 0 the longitudinal modes have their shift for that direction.", "Wavevectors q are in the reciprocal axes of the conventional cell.", "The remaining notes are on the crystal's structure and ground state.", "r²SCAN puts Cu's and Ag's filled d levels too high, so such a compound's gap is typically 0.6 to 1.1 eV too narrow, and can close."], "values": {"has_imaginary_modes": false, "highest_frequency_cm-1": 497, "optical_frequencies_at_gamma_cm-1": [71, 71, 74, 98, 98, 172, 176, 237, 237, 245, 245, 274, 313, 331, 344, 406, 408, 408, 411, 411, 454], "highest_longitudinal_frequency_at_gamma_cm-1": 495, "frequencies_at_zone_boundary_cm-1": {"q = (1/2, 1/2, 0)": [44, 48, 62, 72, 88, 94, 98, 103, 169, 187, 226, 228, 231, 233, 306, 309, 328, 349, 406, 409, 423, 426, 428, 439], "q = (0, 0, 1)": [46, 46, 56, 81, 81, 101, 101, 120, 159, 165, 235, 235, 242, 242, 282, 306, 316, 353, 398, 408, 408, 415, 415, 497], "q = (1/2, 0, 1/2)": [48, 52, 57, 77, 87, 92, 154, 154, 190, 191, 200, 200, 258, 259, 284, 290, 317, 321, 404, 406, 418, 422, 447, 451]}, "dispersion_cm-1": {"(ζ, 0, 0)": {"ζ = 0": [0, 0, 0, 71, 71, 74, 98, 98, 172, 176, 237, 243, 245, 250, 274, 313, 331, 344, 406, 408, 408, 411, 454, 470], "ζ = 1/4*": [38, 44, 57, 74, 81, 85, 118, 122, 163, 176, 230, 231, 249, 255, 275, 306, 326, 333, 397, 409, 418, 424, 440, 465], "ζ = 1/2*": [46, 53, 57, 81, 85, 91, 149, 158, 190, 195, 197, 199, 255, 262, 285, 289, 319, 319, 403, 407, 418, 430, 440, 453], "ζ = 3/4*": [47, 50, 54, 80, 85, 97, 126, 148, 162, 168, 229, 234, 245, 249, 282, 300, 315, 332, 397, 412, 414, 422, 431, 473], "ζ = 1": [46, 46, 56, 81, 81, 101, 101, 120, 159, 165, 235, 235, 242, 242, 282, 306, 316, 353, 398, 408, 408, 415, 415, 497]}, "(ζ, ζ, 0)": {"ζ = 0": [0, 0, 0, 71, 71, 74, 98, 98, 172, 176, 237, 243, 245, 250, 274, 313, 331, 344, 406, 408, 408, 411, 454, 470], "ζ = 1/8*": [25, 36, 49, 73, 73, 83, 99, 116, 167, 176, 232, 239, 240, 256, 275, 310, 328, 339, 401, 410, 411, 419, 446, 468], "ζ = 1/4*": [40, 55, 61, 75, 78, 89, 100, 154, 166, 183, 200, 234, 238, 255, 286, 307, 324, 337, 406, 409, 418, 424, 434, 458], "ζ = 3/8*": [46, 50, 62, 73, 86, 96, 102, 122, 173, 181, 215, 228, 235, 240, 301, 308, 325, 345, 408, 411, 423, 425, 427, 444], "ζ = 1/2": [44, 48, 62, 72, 88, 94, 98, 103, 169, 187, 226, 228, 231, 233, 306, 309, 328, 349, 406, 409, 423, 426, 428, 439]}, "(0, 0, ζ)": {"ζ = 0": [0, 0, 0, 71, 71, 74, 98, 98, 172, 180, 237, 237, 245, 245, 274, 314, 331, 344, 406, 408, 408, 411, 411, 495], "ζ = 1/4*": [21, 21, 38, 73, 73, 73, 98, 98, 170, 179, 237, 237, 244, 244, 275, 313, 329, 345, 405, 408, 408, 411, 411, 495], "ζ = 1/2*": [36, 36, 60, 77, 77, 82, 98, 98, 165, 176, 236, 236, 243, 243, 277, 310, 323, 348, 402, 409, 409, 412, 412, 496], "ζ = 3/4*": [44, 44, 58, 80, 80, 99, 99, 108, 161, 170, 236, 236, 242, 242, 280, 308, 318, 352, 399, 408, 408, 414, 414, 497], "ζ = 1": [46, 46, 56, 81, 81, 101, 101, 120, 159, 165, 235, 235, 242, 242, 282, 306, 316, 353, 398, 408, 408, 415, 415, 497]}}, "density_of_states": {"bin_width_cm-1": 25, "percent_of_modes": [0, 7, 6, 12, 3, 3, 6, 5, 4, 9, 3, 5, 7, 5, 0, 1, 13, 8, 2, 1]}, "mean_frequency_cm-1": 239, "mean_frequency_by_element_cm-1": {"Ag": 77, "Cu": 109, "Al": 317, "S": 273}, "debye_temperature_of_the_mean_frequency_K": 459, "widest_gap_cm-1": 44, "branch_groups": [{"branches": 14, "range_cm-1": [0, 262], "kinetic_energy_percent": {"S": 41, "Ag": 21, "Cu": 21, "Al": 17}}, {"branches": 4, "range_cm-1": [274, 353], "kinetic_energy_percent": {"S": 93}}, {"branches": 6, "range_cm-1": [397, 497], "kinetic_energy_percent": {"Al": 58, "S": 42}}], "zero_point_energy_meV_per_atom": 44.5, "vibrational_free_energy_meV_per_atom": {"50 K": 44, "100 K": 40, "200 K": 24, "298 K": -1, "600 K": -118, "1000 K": -332}, "vibrational_entropy_J_per_K_mol_atoms": {"50 K": 3.7, "100 K": 9.7, "200 K": 20.5, "298 K": 28.7, "600 K": 44.9, "1000 K": 57.3}, "isochoric_heat_capacity_J_per_K_mol_atoms": {"50 K": 6.0, "100 K": 11.8, "200 K": 19.0, "298 K": 21.8, "600 K": 24.1, "1000 K": 24.6}, "isochoric_specific_heat_at_298_K_J_per_g_K": 0.493, "mean_on_site_force_constant_N_per_m": {"Ag": 59, "Cu": 59, "Al": 189, "S": 162}, "rms_displacement_along_one_axis_at_298_K_Å": {"Ag": 0.147, "Cu": 0.132, "Al": 0.094, "S": 0.098}, "rms_displacement_along_one_axis_at_0_K_Å": {"Ag": 0.052, "Cu": 0.055, "Al": 0.052, "S": 0.051}, "rms_displacement_by_axis_at_298_K_Å": {"Ag": {"c": 0.14, "perpendicular to c": 0.15}, "Cu": {"c": 0.113, "perpendicular to c": 0.14}, "Al": {"c": 0.098, "perpendicular to c": 0.092}, "S": {"c": 0.096, "perpendicular to c": 0.098}}}, "structure": {"cell": {"a": 5.307, "c": 11.192}, "sites": [["Ag", "2a", 0, 0, 0], ["Cu", "2b", 0, 0, 0.5], ["Al", "4d", 0, 0.5, 0.25], ["S", "8i", 0.2329, 0.2329, 0.3651]], "relaxed_in": "r²SCAN", "starting_structure": "a calculated one from the Alexandria database"}, "ground_state": {"method": "r²SCAN", "program": "dft", "energy_above_hull_meV_per_atom": 39, "magnetic_order": "none"}, "notes_on_the_results": {"notes": ["The zone's boundary is listed only where a wave doubles the cell. The softest mode there has 73% of its kinetic energy on Ag, 14% on Cu and 13% on S, and moves the atoms mostly perpendicular to c. Ag moves furthest."]}, "run_times": {"this_property": ["r²SCAN single point, 11 runs (8 atoms, 128 k-points): 12 to 22 s each on 4 vCPUs (AMD EPYC), summing to 3.6 min.", "r²SCAN single point, 24 runs (16 atoms, 64 k-points): 8 to 16 s each on 16 vCPUs (AMD EPYC), summing to 4.7 min.", "r²SCAN DFPT permittivity and Born charges with their ground state (8 atoms, 5×5×5 k-mesh, further k-points of its own for the field's response): 16 s on 16 vCPUs (AMD EPYC).", "phonopy, phonon spectrum and thermal properties from given force constants (8 atoms): 2 s on 4 vCPUs (AMD EPYC).", "phonopy, phonon density of states from given force constants (8 atoms): 2 s on 4 vCPUs (AMD EPYC).", "phonopy, phonon dispersion from given force constants (8 atoms): 2 s on 4 vCPUs (AMD EPYC).", "Together these used 94 vCPU-minutes."]}}